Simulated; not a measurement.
{"formula": "AgGa2O2(PO4)", "space_group": "C2/c", "property": "band gap", "method": {"name": "HSE06, without phonons or spin–orbit coupling, but for the values that name the coupling", "program": "dft", "known_error": "In our tests on 80 compounds of Cu or Ag, HSE06 missed the measured gap by 0.35 eV on average, and was usually too narrow."}, "notes": ["HSE06's band edges were sought on its k-mesh, at points where the ground state's bands lie at or near their edges, and where its own levels pointed to a narrower gap. So a place that symmetry doesn't fix is usually taken from those bands, and is only rough.", "Coordinates of k are in the reciprocal axes of the conventional cell."], "values": {"band_gap_eV": 3.94, "gap_type": "indirect", "valence_top_at": "near k = (0.76, 0, −0.07)", "conduction_bottom_at": "Γ", "least_direct_gap_eV": 4.1, "least_direct_gap_at": "Γ", "band_gap_with_spin_orbit_eV": 3.91}, "structure": {"cell": {"a": 8.742, "b": 11.152, "c": 5.715, "beta": 114.52}, "sites": [["Ag", "4e", 0, 0.099, 0.25], ["Ga", "8f", 0.1313, 0.4197, 0.153], ["P", "4e", 0, 0.8052, 0.25], ["O", "8f", 0.0889, 0.2676, 0.9956], ["O", "8f", 0.1264, 0.1104, 0.7052], ["O", "8f", 0.1266, 0.4418, 0.4725]], "relaxed_in": "r²SCAN", "starting_structure": "a calculated one from the Alexandria database"}, "ground_state": {"method": "r²SCAN", "program": "dft", "energy_above_hull_meV_per_atom": 75, "band_gap_eV": 2.59, "magnetic_order": "none"}, "notes_on_the_results": {"notes": ["The gap with spin–orbit coupling is HSE06's, less the 0.03 eV that the coupling takes from the gap in r²SCAN on this structure."]}, "run_times": {"this_property": ["HSE06 single point with band energies (20 atoms, 36 k-points, bands at 5 k-points): 23 s on 16 vCPUs (AMD EPYC).", "r²SCAN+SOC single point with band energies (20 atoms, 36 k-points, with a search for the band edges over many further k-points): 16 s on 16 vCPUs (AMD EPYC).", "Together these used 10 vCPU-minutes.", "Of these, the runs added for a study of the band edges with spin–orbit coupling (methods run: r²SCAN+SOC) used 4.3 vCPU-minutes.", "A calculation may also rest on runs that weren't added for it."]}}